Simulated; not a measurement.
{"formula": "Zn2PaPuO8", "space_group": "Cmmm", "property": "relaxed structure and formation energy", "method": {"name": "r²SCAN", "program": "dft", "known_error": "On compounds of Pa to Cm in our tests, with or without rVV10, it missed over 50 measured formation enthalpies by 0.07 to 0.08 eV per atom and 147 volumes by 2.2% on average."}, "notes": ["A learned potential took the relaxation's first steps, and DFT finished it. No distortion of lower symmetry was looked for, except any that an order of spins or orbitals brings, so the crystal may be unstable against one.", "The values with spin–orbit coupling rest on a further run, with no atom moved and the spins started along c. All the others leave it out. With Pa to Cm we haven't tested the coupling's effect on the formation energy against measurement, and it can differ much between functionals and between programs.", "The hull is built from a list of measured and predicted phases of these elements, in the same method. Most of those were relaxed by a learned potential and then loosely by DFT, which in a few left the potential's cell as it was.", "In our tests the cohesive energies of Th to Cm missed by up to 1 eV per atom.", "The density takes Pu's mass number as 244.", "A label such as O1 counts that element's sites, in the structure's order.", "Our list of phases has no other structure of this formula, so none was compared.", "Few compounds of Pa have been made, so a missing competing phase is likelier than usual.", "A partly filled 5f shell has several states in r²SCAN, and a calculation can end in one that is up to 0.1 eV per atom above the lowest, with another gap and another ranking of the magnetic orders.", "The moments on plutonium are the spins alone, without the orbital moment, which opposes the spin and is usually as large or larger. The real moments on plutonium, and their order, may be quite different, or they may vanish.", "Protactinium and plutonium have no stable isotopes, so this crystal is radioactive.", "With spin–orbit coupling a gap in r²SCAN is usually too narrow, so it needn't be nearer the real one than the gap without.", "r²SCAN can choose the wrong magnetic order, or give one to a crystal that really has none."], "caution": "Some of these results are doubtful; see the notes after them.", "structure": {"cell": {"a": 6.393, "b": 6.759, "c": 7.112}, "sites": [["Zn", "4k", 0, 0, 0.2221], ["Pa", "2b", 0.5, 0, 0], ["Pu", "2c", 0.5, 0, 0.5], ["O", "4i", 0, 0.1981, 0], ["O", "4j", 0, 0.231, 0.5], ["O", "8o", 0.2982, 0, 0.264]], "relaxed_in": "r²SCAN", "before_relaxation": {"source": "a calculated one from the Alexandria database", "space_group": "Cmmm", "cell": {"a": 6.523, "b": 6.842, "c": 7.111}, "sites": [["Zn", "4k", 0, 0, 0.2251], ["Pa", "2b", 0.5, 0, 0], ["Pu", "2c", 0.5, 0, 0.5], ["O", "4i", 0, 0.1995, 0], ["O", "4j", 0, 0.2273, 0.5], ["O", "8o", 0.3013, 0, 0.2641]]}}, "values": {"formation_energy_eV_per_atom": -2.479, "energy_above_hull_meV_per_atom": 87, "cohesive_energy_eV_per_atom": 5.42, "band_gap_eV": 1.14, "gap_is_direct": false, "least_direct_gap_eV": 1.27, "density_g_per_cm3": 7.93, "volume_Å3_per_atom": 12.81, "magnetic_order": "ferromagnetic", "kind_of_order_is_decided_in_this_method": false, "net_moment_μB_per_formula_unit": 1.0, "formation_energy_with_spin_orbit_eV_per_atom": -2.532, "band_gap_with_spin_orbit_eV": 1.02, "dimensions_of_bonding": 3, "is_polar": false, "nearest_neighbours_Å": {"Pu–O": 1.82, "Zn–O": 1.93, "Pa–O": 2.04}, "neighbours": {"Zn": "6 O (2 at 1.93, 2 at 2.07 and 2 at 2.52 Å) [ZnO₆ octahedron, uneven bonds, angles 77 to 101°]", "Pa": "6 O (2 at 2.04 and 4 at 2.28 Å) [PaO₆ octahedron, uneven bonds, angles 69 to 111°]", "Pu": "6 O (2 at 1.82 and 4 at 2.12 Å, the nearest two 180° apart) [PuO₆ octahedron, uneven bonds, angles 75 to 105°]", "O1": "1 Pa at 2.04 Å and 2 Zn at 2.07 Å", "O2": "1 Pu at 1.82 Å and 2 Zn at 2.52 Å", "O3": "1 Zn at 1.93 Å, 1 Pu at 2.12 Å and 1 Pa at 2.28 Å"}, "shortest_distances_of_other_pairs_Å": {"Zn–Zn": 3.16, "Pa–Pu": 3.56, "Zn–Pa": 3.57, "Zn–Pu": 3.76}, "lowest_mixture_of_other_formulas": [{"formula": "ZnO", "space_group": "P6_3mc", "share_of_atoms": 0.333, "formation_energy_eV_per_atom": -1.636, "structure_is_from": "the Materials Project"}, {"formula": "Pa2O5", "space_group": "R-3m", "share_of_atoms": 0.292, "formation_energy_eV_per_atom": -3.848, "structure_is_from": "our own calculations"}, {"formula": "PuO2", "space_group": "Fm-3m", "share_of_atoms": 0.25, "formation_energy_eV_per_atom": -3.581, "structure_is_from": "the Materials Project"}, {"formula": "O2", "space_group": "C2/m", "share_of_atoms": 0.125, "formation_energy_eV_per_atom": -0.028, "structure_is_from": "the Materials Project"}], "energy_above_that_mixture_meV_per_atom": 87}, "notes_on_the_results": {"notes": ["The lowest orders that were compared lie within 1 meV per magnetic atom of each other, so in this method the crystal would order only below about 10 K, if at all, unless other pairs of spins couple more strongly.", "Through its 6 O, Zn shares edges with 2 Zn, and corners with 4 Pa and 4 Pu. Through its 6 O, Pa shares edges with 2 Pu, and corners with 8 Zn. Through its 6 O, Pu shares edges with 2 Pa, and corners with 8 Zn.", "The formation energy is relative to hcp Zn, tetragonal Pa, distorted δ-Pu (not its usual form, antiferromagnetic in r²SCAN, unlike the real metal) and O₂ molecules.", "The magnetic order is undecided, since the lowest states are too close to rank with confidence.", "The gap depends on the order: in r²SCAN and on the same k-points, another state, with opposed spins and no net moment, has a gap that is 0.06 eV wider.", "The band gap is indirect, from a point near k = (0.56, 0, 0) to the zone-boundary point k = (0, 0, 0.5). Both edges of the gap belong to the majority spin. The least direct gap within one spin lies at a point near k = (0.5, 0, 0). r²SCAN puts the filled 5f levels of plutonium too high and the empty ones too low, so the real gap may be much wider than r²SCAN's, as it was by 1.5 to 2 eV in our tests of three dioxides. Here k is in the reciprocal axes of the conventional cell."]}, "run_times": {"relaxation_and_ground_state": ["The learned potential PET-OMat, first guess at the structure, which DFT may not use (12 atoms): 13 s on 4 vCPUs (AMD EPYC).", "r²SCAN single point, 10 runs: from 15 s (12 atoms, 72 k-points, light settings) to 87 s (12 atoms, 256 k-points, spin-polarised) on 4 vCPUs (Intel Xeon), summing to 8.3 min.", "r²SCAN single point, 7 runs (spin-polarised): from 21 s (24 atoms, 32 k-points, light settings) to 43 s (24 atoms, 36 k-points, light settings) on 16 vCPUs (Intel Xeon), summing to 3.3 min.", "r²SCAN relaxation (12 atoms, 72 k-points, spin-polarised, 10 steps): 23 s on 16 vCPUs (AMD EPYC).", "r²SCAN single point with band energies, 3 runs (12 atoms, 256 k-points, spin-polarised): from 14 s (bands at 16 k-points) to 19 s (bands at 33 k-points) on 16 vCPUs (Intel Xeon), summing to 50 s.", "r²SCAN single point with band energies (12 atoms, 36 k-points, bands at 16 k-points, spin-polarised): 31 s on 4 vCPUs (Intel Xeon).", "r²SCAN+SOC single point with band energies, 2 runs (12 atoms, 36 k-points): 20 s (bands at 16 k-points) and 2.7 min (with a search for the band edges over many further k-points) on 16 vCPUs.", "Together these used 2.6 vCPU-hours."]}}